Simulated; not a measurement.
{"formula": "Ba2Cu2GaF12", "space_group": "P-1", "property": "magnetic ordering temperature, exchange couplings and magnons", "method": {"name": "r²SCAN fit to collinear orders' energies, with a classical Monte Carlo", "program": "The DFT code and UppASD 6.0.2", "known_error": "Our tests had too few crystals with such spins to give its error."}, "notes": ["These values belong to the calculated collinear order, which may well not be the real one, and another order would have others.", "The couplings are from the energies of collinear orders, with the relaxed crystal held. 18 runs were made, in cells of up to 34 atoms. The k-meshes have 48 to 96 points.", "The Curie–Weiss temperature is much rougher than an ordering temperature, and can have the wrong sign where couplings compete.", "With the same couplings, quantum spins S would have mean-field and Curie–Weiss temperatures (S + 1)/S times as large as these classical ones.", "The remaining notes are on the crystal's structure and ground state.", "r²SCAN can choose the wrong magnetic order, or give one to a crystal that really has none."], "caution": "Some of these results are doubtful; see the notes after them.", "structure": {"cell": {"a": 5.27, "b": 6.861, "c": 7.363, "alpha": 64.51, "beta": 70.33, "gamma": 73.81}, "sites": [["Ba", "2i", 0.2064, 0.2944, 0.2664], ["Cu", "2i", 0.4441, 0.7251, 0.3316], ["Ga", "1a", 0, 0, 0], ["F", "2i", 0.0422, 0.7208, 1.0042], ["F", "2i", 0.0947, 0.8893, 0.2606], ["F", "2i", 0.2556, 0.4681, 0.5407], ["F", "2i", 0.3271, 0.847, 0.5347], ["F", "2i", 0.3734, 1.0173, 0.8513], ["F", "2i", 0.4696, 0.4041, 0.8611]], "relaxed_in": "r²SCAN", "starting_structure": "a guess, made by putting other elements into another crystal's structure, and relaxing or resizing it with learned potentials"}, "values": {"neel_temperature_K": null}, "ground_state": {"method": "r²SCAN", "program": "dft", "energy_above_hull_meV_per_atom": 0, "magnetic_order": "antiferromagnetic", "kind_of_order_is_decided_in_this_method": false}, "notes_on_the_results": {"notes": ["This fit gave KCuF₃ five times its measured temperature, so with spins on Cu none of the figures below is given as a value.", "They are fitted to E = −Σ J e·e over pairs of unit vectors, so a positive J favours parallel spins. There are 7 couplings, out to 6.6 Å, which take in those of longer bonds. Of the couplings, 2 are too small to tell from none, and taken as none. The fit misses the energies by 0.07 meV per spin, where those energies span 66 meV per spin. The spins are Cu 1.5 μB, by the orders' net moments.", "The chief couplings in meV, each with the first atom's number of such neighbours and how their spins lie: Cu–Cu +63.4 (1 at 3.07 Å, parallel), +1.3 (2 at 5.27 Å, parallel), −2.2 (1 at 5.59 Å, parallel), −0.34 (1 at 5.72 Å, opposed), −0.22 (1 at 6.62 Å, opposed).", "All of one atom's couplings add up to: Cu +64.4 meV. In such a sum each counts as positive where it favours this order. In the model, parallel spins lie 0.56 meV per spin above this order, with the structure held.", "In the model this order is stable against every small turn, so no spiral, canting or other order lies lower.", "In a classical Monte Carlo (UppASD) it is disordered even at a twenty-fifth of the 249 K of mean field, so no ordering temperature or magnons are given. Its couplings of over a twentieth of the strongest join the spins only into small groups. The Curie–Weiss temperature is +245 K.", "The remaining notes are on the crystal's structure and ground state.", "The magnetic order is undecided, since the lowest states are too close to rank with confidence.", "Without a U, the gap in r²SCAN of a compound with moments on an open d shell can be several times too narrow."]}, "run_times": {"this_property": ["r²SCAN single point, 18 runs (spin-polarised): from 17 s (17 atoms, 96 k-points) to 32 s (34 atoms, 48 k-points) on 16 vCPUs (AMD EPYC), summing to 7.5 min.", "UppASD, classical Heisenberg Monte Carlo temperature scan with the model's ground state and spin waves (4 spins and 12 couplings per cell, supercells of some thousands of spins): 8 s on 16 vCPUs (AMD EPYC).", "Together these used 2.0 vCPU-hours."]}}